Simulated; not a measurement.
{"formula": "ScRhIn", "space_group": "Cmcm", "property": "optical response and colour of a metal", "method": {"name": "r²SCAN", "program": "dft", "known_error": "In our tests on 21 metals, its reflectance near 633 nm missed the measured one by 4 percentage points in the median, but by 19 to 28 in copper, TiN and AuAl₂, and in an earlier test by 38 in VN."}, "notes": ["The spectrum is that of independent particles, without local fields or spin–orbit coupling. The free electrons' damping isn't calculated, but taken as 0.1 eV. The transitions between bands are smeared by 0.1 eV, and their lifetimes, which would smooth peaks and dips, are left out.", "A reflectance is a flat surface's at normal incidence, and the colour is that of its mirror reflection in daylight. They and ε are means over polarisations. The film is free-standing and has that mean ε, and the sunlight is AM1.5G. The sphere is far smaller than the wavelength, and a value for a range is a mean over photon energy.", "The lowest plasmon is taken as the first energy at which ε₁ rises through zero with an ε₂ under 2, or under 5 if that zero is sharp. The strongest peak of energy loss can lie far higher. Over 8 eV ε₁ often grazes zero, so the plasmon can be many eV wide, and another zero could have counted. Its energy hasn't been tested against measurement."], "structure": {"cell": {"a": 4.275, "b": 11.977, "c": 4.411}, "sites": [["Sc", "4c", 0, 0.113, 0.25], ["Rh", "4c", 0, 0.7553, 0.25], ["In", "4c", 0, 0.4, 0.25]], "relaxed_in": "r²SCAN", "starting_structure": "a calculated one from the Alexandria database"}, "values": {"unscreened_plasma_energy_of_free_electrons_eV": 3.92, "least_unscreened_plasma_energy_over_polarisations_eV": 3.63, "polarisation_of_plasmon_and_onset": "along a", "lowest_plasmon_eV": 12.23, "interband_onset_eV": null, "reflectance_percent": {"450 nm": 47, "550 nm": 49, "633 nm": 54, "650 nm": 55}, "permittivity_at_633_nm": {"ε1": -1.8, "ε2": 19}, "interband_ε2": {"0.5 eV": 66, "0.75 eV": 28, "1 eV": 28, "1.25 eV": 29, "1.5 eV": 23, "2 eV": 18, "3 eV": 15, "5 eV": 9.7}, "plasmonic_quality_−ε1/ε2_at_633_nm": 0.1, "colour_CIELAB": {"L*": 76, "a*": 4, "b*": 3, "C*": 5}, "sunlight_absorbed_by_an_opaque_piece_percent": 44, "daylight_through_a_10_nm_film_percent": 28, "width_of_hyperbolic_range_eV": 0.0, "absorption_of_a_small_sphere_in_water_um2_per_um3": {"400 to 700 nm": 16, "700 to 1350 nm": 5.5}, "mean_interband_ε2_from_800_to_2500_nm": 31}, "ground_state": {"method": "r²SCAN", "program": "dft", "energy_above_hull_meV_per_atom": 73, "magnetic_order": "none"}, "notes_on_the_results": {"notes": ["The free electrons' plasma energy is 3.92 eV (4.1 along a, 4.0 along b and 3.6 along c). The plasmon is given for light polarised along a, where the crystal conducts best. That polarisation's ε₁ first rises through zero at 2.62 eV, but with an ε₂ of 14 that is too damped to count as a plasmon. The lowest zero that is sharp, or has little loss, is the plasmon at 12.23 eV.", "For light polarised along a, the ε₂ of the transitions between bands is already over 1 at 0.3 eV, the lowest energy that is looked at, so no onset is given. A clear window, in which it stays under 1 just above the plasmon, is looked for only where the plasmon lies under 5 eV.", "At 633 nm, depending on the polarisation, it reflects 53% along a, 56% along b and 54% along c, a contrast of 4 points by the unrounded values.", "The absorption of a small sphere of it in water has no strong, clear peak between 0.5 and 5 eV, but rises to 53 μm² per μm³ by 5 eV. The sphere's plasmon needs ε₁ near −3.5 and a small ε₂.", "From 0.85 eV to 1.77 eV, ε₁ is negative for one polarisation and positive for another, and that is the widest of several such stretches. But to count as hyperbolic it has to be larger in size than ε₂ in both, and no such range is 0.05 eV wide. Within that stretch it comes nearest at 1.47 eV, where ε is −6.1 + 25i along a, 5.6 + 22i along b and −4.4 + 25i along c."]}, "run_times": {"this_property": ["r²SCAN single point with independent-particle optics (6 atoms, 540 k-points, 270-point k-mesh for the optics, 96 bands, k·p interpolation between the k-points): 50 s on 4 vCPUs (Intel Xeon)."]}}